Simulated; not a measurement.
{"layers_of": "Cl", "formula": "Cl", "series": "Only the coverage changes.", "face": "MnP-type RhSi(011)", "about": "Part of a network of reactions for the thermal atomic layer deposition of RhSi on itself. The slab was cut from the crystal at rev-vdW-DF2's lattice (a = 5.570, b = 3.107, c = 6.393 Å), and is 7.0 Å thick, with its lowest 50% of atoms held and Si outermost. In rev-vdW-DF2 it had the lowest surface energy of 38 endings of 9 low-index faces that aren't polar, each in its smallest cell, at chemical potentials midway between those of the film's equilibria with its two neighbouring solids. In rev-vdW-DF2's tests of this slab with Cl, CO and an adatom, a finer k-mesh than the energies' moved an energy of adsorption by up to 0.02 eV (1.2%), and more held layers by 0.05 eV (3.8%), where the percentages are of those energies' mean size. The film is taken to be this form of the crystal, though it may grow in another, or be amorphous.", "method": "Plane-wave PAW DFT in our DFT code. rev-vdW-DF2 made the structures and vibrations, from starts that learned potentials proposed, and r²SCAN+rVV10, optB88-vdW and RPBE are single points on those structures. optB88-vdW is close kin to rev-vdW-DF2, so their agreement shows little. RPBE has no dispersion, so it binds large fragments too weakly, to the slab and to each other. A star marks what is adsorbed. Energies are electronic, with no zero-point energy unless they say so. PET-MAD ran with D3 dispersion. The slab is Rh48Si48, with its lowest 48 atoms held, in a cell of 1.58 nm² by 22.5 Å, with a dipole correction. Its k-mesh is 2×2 shifted for structures and 2×2 shifted for energies, which are extrapolated from a Gaussian smearing of 0.2 eV. Each energy had a search for lower electronic states. rev-vdW-DF2's also tested for a magnet, and the other methods have spin only where it found one. Each layer is the lowest that was found with every copy whole and touching the slab, and with no atom of the slab over about 1.8 Å from its site. It has to repeat with the cell, so an order that doesn't fit is missed. Copies may not come within bonding distance, of about 1.25 single bonds, except by metal, Si or B atoms, or as bare P. Nothing here tests a layer against breaking up, or against a compound of the film.", "known_errors": ["Against 9 binding energies of H, O and small molecules on Ru, Rh and Ir, derived from measurements, the mean absolute error was 0.33 eV (29% of the mean size) in rev-vdW-DF2, 0.49 (43%) in r²SCAN+rVV10, 0.33 (29%) in optB88-vdW and 0.29 (25%) in RPBE. In rev-vdW-DF2, all of them were too strong. RPBE's error is mostly that of NH₃ and two alkanes, which it binds too weakly or not at all. In rev-vdW-DF2, 7 differences between them of over 0.2 eV (0.61 on average) were 25% off, and 100% had the right sign. So rev-vdW-DF2 missed our pass mark (0.2 eV and 25%, with differences under 50% off and 85% right in sign). Trends between faces are barely tested. No measured case had a halogen, a precursor or a large ligand, or was on Mo or a compound.", "Against the 7 densest layers seen in vacuum on Ru and Rh, the mean absolute error was 0.10 of a layer (17% of the mean size) in rev-vdW-DF2, 0.14 (23%) in r²SCAN+rVV10, 0.10 (17%) in optB88-vdW and 0.08 (14%) in RPBE. Ours end where one more molecule binds by under 30 kT, partly at assumed temperatures, and Cl's and Br's were 56% and 31% too dense in rev-vdW-DF2, though slow sticking may limit the measured ones. Against 2 measured falls of binding with coverage on Ru, the mean absolute error was 0.18 eV (41% of the mean size) in rev-vdW-DF2, 0.15 (34%) in r²SCAN+rVV10, 0.18 (40%) in optB88-vdW and 0.07 (16%) in RPBE. So rev-vdW-DF2 met our pass mark (20% in the layers, and 0.2 eV and 50% in the falls). No measured case was of a large ligand, or on Mo or a compound.", "For 42 random fragments and faces, a search twice as long from another seed differed by 0.010 eV a copy on average over 216 counts (4% of their mean change with coverage), and 0.24 at worst, where no atom of the slab had moved by over 0.8 Å. Where one had, it was 0.037 eV a copy on average over 69 counts (11% of their mean change with coverage), and 0.23 at worst.", "In 54 random cases with no spin in the narrower cells, VASP's r²SCAN+rVV10 gave the changes in a copy's mean energy with coverage within 0.011 eV of this program's on average (2.4% of their mean size), and 0.05 eV at worst."], "search": "At each count the learned potential PET-MAD began 64 to 96 relaxations, of ordered and random arrangements and of changes to the lowest. Another learned potential also ranked the lowest, with short anneals. DFT relaxed up to 4 of each count, and a lower one may exist.", "reaction": "½ Cl2(g) → Cl*", "how_to_read": "A further copy's energy is the mean for those added since the row before. Structures have z from the clean slab's highest atom. Only the last listed copy vibrates, with everything else still, and it needn't be a typical one.", "clean_face_in_rev-vdW-DF2": {"sides_Å": [[13.22, 0.0], [-5.57, 11.98]], "repeats_of_its_smallest_cell": 4, "work_function_eV": 4.84, "highest_atoms_Å": "Si 11.71 0.80 -1.38; Si 7.02 3.80 -1.38; Si -2.37 9.79 -1.38; Si 2.32 6.80 -1.38; Si 4.75 9.46 -1.38; Si 5.62 0.48 -1.38; Si 9.45 6.47 -1.38; Si 0.93 3.47 -1.38; Rh 2.45 9.17 -0.78; Rh 3.32 0.18 -0.78; Rh 7.15 6.17 -0.78; Rh -1.38 3.18 -0.78; Rh 7.72 1.59 -0.78; Rh 3.02 4.59 -0.78; Rh 6.85 10.58 -0.78; Rh -1.67 7.58 -0.78; Rh 4.15 11.64 -0.54; Rh 5.02 2.65 -0.54; Rh 8.85 8.64 -0.54; Rh 0.33 5.65 -0.54; Rh 4.55 7.17 -0.54; Rh -0.15 10.17 -0.54; Rh 9.24 4.18 -0.54; Rh 0.72 1.18 -0.54; Si 9.94 1.96 0.00; Si 5.25 4.96 0.00; Si -4.14 10.95 0.00; Si 0.55 7.96 0.00; Si 1.85 11.34 0.00; Si 2.72 2.35 0.00; Si 6.54 8.35 0.00; Si -1.97 5.35 0.00"}, "layers": [{"copies": 1, "per_nm²": 0.6, "each_further_copy_eV": {"rev-vdW-DF2": -2.21, "r²SCAN+rVV10": -2.42, "optB88-vdW": -2.27, "RPBE": -2.0, "range": "0.42 eV, 19% of their mean size (0.21 eV without RPBE)", "signs": "agree"}, "in_rev-vdW-DF2": {"copies_by_their_bonds": {"Cl to 1 Si": 1}, "bonds_to_the_slab_Å": {"Cl–Si": "2.10"}, "mean_bader_charge_e": -0.73, "work_function_eV": 5.08, "largest_move_of_a_slab_atom_Å": 0.22, "the_last_copy's_wavenumbers_cm-1": "65 79 320", "structure_Å": "Cl 5.49 4.80 2.30"}}, {"copies": 4, "per_nm²": 2.5, "each_further_copy_eV": {"rev-vdW-DF2": -2.19, "r²SCAN+rVV10": -2.39, "optB88-vdW": -2.25, "RPBE": -1.97, "range": "0.42 eV, 19% of their mean size (0.20 eV without RPBE)", "signs": "agree"}, "mean_of_all_copies_eV": {"rev-vdW-DF2": -2.19, "r²SCAN+rVV10": -2.4, "optB88-vdW": -2.25, "RPBE": -1.98}, "in_rev-vdW-DF2": {"copies_by_their_bonds": {"Cl to 1 Si": 4}, "bonds_to_the_slab_Å": {"Cl–Si": "2.09"}, "to_the_nearest_other_copy_Å": "5.57", "mean_bader_charge_e": -0.72, "work_function_eV": 5.63, "largest_move_of_a_slab_atom_Å": 0.22, "the_last_copy's_wavenumbers_cm-1": "64 78 328", "structure_Å": "Cl -3.91 10.80 2.28; Cl 10.18 1.81 2.28; Cl 5.48 4.81 2.28; Cl 0.79 7.81 2.28"}}, {"copies": 6, "per_nm²": 3.8, "each_further_copy_eV": {"rev-vdW-DF2": -2.08, "r²SCAN+rVV10": -2.25, "optB88-vdW": -2.16, "RPBE": -1.82, "range": "0.43 eV, 21% of their mean size (0.17 eV without RPBE)", "signs": "agree"}, "mean_of_all_copies_eV": {"rev-vdW-DF2": -2.16, "r²SCAN+rVV10": -2.35, "optB88-vdW": -2.22, "RPBE": -1.93}, "in_rev-vdW-DF2": {"copies_by_their_bonds": {"Cl to 1 Si": 6}, "bonds_to_the_slab_Å": {"Cl–Si": "2.08"}, "to_the_nearest_other_copy_Å": "3.83 to 3.87", "mean_bader_charge_e": -0.71, "work_function_eV": 5.83, "largest_move_of_a_slab_atom_Å": 0.23, "the_last_copy's_wavenumbers_cm-1": "64 83 332", "structure_Å": "Cl -2.97 1.85 2.27; Cl -3.92 10.78 2.28; Cl 0.77 7.77 2.28; Cl 2.46 2.54 2.27; Cl 1.56 11.54 2.28; Cl 5.54 4.83 2.27"}}, {"copies": 8, "per_nm²": 5.1, "each_further_copy_eV": {"rev-vdW-DF2": -2.07, "r²SCAN+rVV10": -2.25, "optB88-vdW": -2.16, "RPBE": -1.8, "range": "0.45 eV, 22% of their mean size (0.18 eV without RPBE)", "signs": "agree"}, "mean_of_all_copies_eV": {"rev-vdW-DF2": -2.13, "r²SCAN+rVV10": -2.32, "optB88-vdW": -2.21, "RPBE": -1.89}, "in_rev-vdW-DF2": {"copies_by_their_bonds": {"Cl to 1 Si": 8}, "bonds_to_the_slab_Å": {"Cl–Si": "2.07"}, "to_the_nearest_other_copy_Å": "3.81", "mean_bader_charge_e": -0.7, "work_function_eV": 5.99, "largest_move_of_a_slab_atom_Å": 0.23, "the_last_copy's_wavenumbers_cm-1": "64 88 336", "structure_Å": "Cl -2.23 5.55 2.27; Cl 1.59 11.54 2.27; Cl 5.53 4.81 2.27; Cl -3.86 10.80 2.27; Cl -2.98 1.82 2.27; Cl 0.83 7.81 2.27; Cl 6.29 8.54 2.27; Cl 2.47 2.55 2.27"}}, {"copies": 10, "per_nm²": 6.3, "each_further_copy_eV": {"rev-vdW-DF2": -1.46, "r²SCAN+rVV10": -1.6, "optB88-vdW": -1.47, "RPBE": -0.79, "range": "0.81 eV, 61% of their mean size (0.14 eV without RPBE)", "signs": "agree"}, "mean_of_all_copies_eV": {"rev-vdW-DF2": -2.0, "r²SCAN+rVV10": -2.18, "optB88-vdW": -2.06, "RPBE": -1.67}, "in_rev-vdW-DF2": {"copies_by_their_bonds": {"Cl to 1 Si": 8, "Cl to 2 Rh": 2}, "bonds_to_the_slab_Å": {"Cl–Rh": "2.44 to 2.47", "Cl–Si": "2.07"}, "to_the_nearest_other_copy_Å": "3.27 to 3.76", "mean_bader_charge_e": -0.63, "work_function_eV": 6.02, "largest_move_of_a_slab_atom_Å": 0.32, "the_last_copy_is_bonded": "Cl to 2 Rh", "the_last_copy's_wavenumbers_cm-1": "107 179 253", "structure_Å": "Cl 9.44 10.71 2.24; Cl 2.96 2.09 2.32; Cl 0.17 8.16 2.32; Cl 6.61 8.44 2.30; Cl 1.61 11.57 2.26; Cl -2.36 5.55 2.27; Cl 10.23 1.78 2.28; Cl 1.69 4.95 1.38; Cl 5.58 4.78 2.28; Cl 3.34 8.17 1.36"}}, {"copies": 12, "per_nm²": 7.6, "each_further_copy_eV": {"rev-vdW-DF2": -1.56, "r²SCAN+rVV10": -1.71, "optB88-vdW": -1.58, "RPBE": -0.88, "range": "0.83 eV, 58% of their mean size (0.15 eV without RPBE)", "signs": "agree"}, "mean_of_all_copies_eV": {"rev-vdW-DF2": -1.93, "r²SCAN+rVV10": -2.1, "optB88-vdW": -1.98, "RPBE": -1.54}, "in_rev-vdW-DF2": {"copies_by_their_bonds": {"Cl to 1 Si": 8, "Cl to 2 Rh": 4}, "bonds_to_the_slab_Å": {"Cl–Rh": "2.45 to 2.46", "Cl–Si": "2.07"}, "to_the_nearest_other_copy_Å": "3.31 to 3.60", "mean_bader_charge_e": -0.58, "work_function_eV": 6.03, "largest_move_of_a_slab_atom_Å": 0.32, "the_last_copy_is_bonded": "Cl to 1 Si", "the_last_copy's_wavenumbers_cm-1": "89 120 338", "structure_Å": "Cl -2.34 5.57 2.27; Cl -3.79 10.71 2.27; Cl 5.53 10.96 1.38; Cl 3.35 8.13 1.38; Cl 6.86 8.09 2.32; Cl 5.60 4.72 2.27; Cl 1.48 11.56 2.27; Cl 0.18 8.14 2.32; Cl 3.04 2.09 2.33; Cl -0.47 2.14 1.38; Cl 1.70 4.97 1.38; Cl 9.57 2.14 2.32"}}, {"copies": 14, "per_nm²": 8.8, "each_further_copy_eV": {"rev-vdW-DF2": -1.25, "r²SCAN+rVV10": -1.38, "optB88-vdW": -1.23, "RPBE": -0.45, "range": "0.93 eV, 86% of their mean size (0.15 eV without RPBE)", "signs": "agree"}, "mean_of_all_copies_eV": {"rev-vdW-DF2": -1.83, "r²SCAN+rVV10": -2.0, "optB88-vdW": -1.87, "RPBE": -1.39}, "in_rev-vdW-DF2": {"copies_by_their_bonds": {"Cl to 1 Si": 8, "Cl to 2 Rh": 6}, "bonds_to_the_slab_Å": {"Cl–Rh": "2.43 to 2.47", "Cl–Si": "2.06 to 2.07"}, "to_the_nearest_other_copy_Å": "3.17 to 3.58", "mean_bader_charge_e": -0.55, "work_function_eV": 6.07, "largest_move_of_a_slab_atom_Å": 0.37, "the_last_copy_is_bonded": "Cl to 1 Si", "the_last_copy's_wavenumbers_cm-1": "89 134 340", "structure_Å": "Cl 1.67 4.95 1.33; Cl 1.86 11.12 2.35; Cl -2.05 5.44 2.31; Cl -3.82 10.67 2.27; Cl 5.00 4.97 2.36; Cl -0.46 2.14 1.36; Cl 6.78 8.14 2.31; Cl 2.85 2.08 2.37; Cl 5.53 10.98 1.38; Cl 6.37 1.95 1.34; Cl 9.70 2.01 2.36; Cl 8.03 5.11 1.31; Cl 3.33 8.10 1.35; Cl 0.18 8.08 2.31"}}, {"copies": 16, "per_nm²": 10.1, "each_further_copy_eV": {"rev-vdW-DF2": -1.37, "r²SCAN+rVV10": -1.5, "optB88-vdW": -1.37, "RPBE": -0.59, "range": "0.91 eV, 75% of their mean size (0.13 eV without RPBE)", "signs": "agree"}, "mean_of_all_copies_eV": {"rev-vdW-DF2": -1.77, "r²SCAN+rVV10": -1.94, "optB88-vdW": -1.81, "RPBE": -1.29}, "in_rev-vdW-DF2": {"copies_by_their_bonds": {"Cl to 2 Rh": 8, "Cl to 1 Si": 8}, "bonds_to_the_slab_Å": {"Cl–Rh": "2.44 to 2.46", "Cl–Si": "2.06"}, "to_the_nearest_other_copy_Å": "3.21", "mean_bader_charge_e": -0.53, "work_function_eV": 6.07, "largest_move_of_a_slab_atom_Å": 0.33, "the_last_copy_is_bonded": "Cl to 2 Rh", "the_last_copy's_wavenumbers_cm-1": "124 191 263", "structure_Å": "Cl 1.68 4.96 1.34; Cl 1.95 11.12 2.36; Cl -1.87 5.13 2.36; Cl -4.38 10.95 2.36; Cl 5.00 4.96 2.36; Cl -0.47 2.12 1.34; Cl 6.65 8.13 2.36; Cl 2.82 2.14 2.36; Cl 5.50 10.95 1.34; Cl 6.38 1.96 1.34; Cl 9.70 1.96 2.36; Cl 8.05 5.11 1.34; Cl 3.35 8.11 1.34; Cl 0.31 7.96 2.36; Cl -1.34 11.10 1.34; Cl -3.02 7.96 1.34"}}, {"copies": 17, "per_nm²": 10.7, "mean_of_all_copies_eV": {"rev-vdW-DF2": -1.64, "r²SCAN+rVV10": -1.8, "optB88-vdW": -1.69, "RPBE": -1.16}, "in_rev-vdW-DF2": {"copies_by_their_bonds": {"Cl to 1 Si": 8, "Cl to 2 Rh": 5, "Cl to 1 Rh and 1 Si": 2, "Cl to 2 Rh and 1 Si": 2}, "bonds_to_the_slab_Å": {"Cl–Rh": "2.40 to 2.72", "Cl–Si": "2.06 to 2.48"}, "to_the_nearest_other_copy_Å": "2.99 to 3.23", "mean_bader_charge_e": -0.56, "work_function_eV": 5.93, "largest_move_of_a_slab_atom_Å": 1.79, "the_last_copy_is_bonded": "Cl to 1 Rh and 1 Si", "the_last_copy's_wavenumbers_cm-1": "161 192 320", "structure_Å": "Cl 1.65 4.86 1.32; Cl 1.77 11.05 2.37; Cl -1.82 5.09 2.35; Cl -3.88 9.66 3.53; Cl 4.97 4.96 2.36; Cl -1.28 2.14 1.36; Cl 6.57 8.02 2.43; Cl 2.87 2.13 2.36; Cl 5.31 10.79 1.44; Cl 6.25 1.87 1.34; Cl 9.18 2.00 2.62; Cl 8.02 5.09 1.34; Cl 3.29 8.05 1.33; Cl 0.26 7.96 2.34; Cl -1.80 10.97 1.38; Cl -2.90 7.71 1.39; Cl 0.66 -0.17 1.59"}}, {"copies": 18, "per_nm²": 11.4, "mean_of_all_copies_eV": {"rev-vdW-DF2": -1.45, "r²SCAN+rVV10": -1.59, "optB88-vdW": -1.49, "RPBE": -0.94}, "in_rev-vdW-DF2": {"copies_by_their_bonds": {"Cl to 1 Si": 8, "Cl to 2 Rh": 6, "Cl to 1 Rh and 1 Si": 3, "Cl to 2 Rh and 1 Si": 1}, "bonds_to_the_slab_Å": {"Cl–Rh": "2.39 to 2.61", "Cl–Si": "2.06 to 2.64"}, "to_the_nearest_other_copy_Å": "2.82 to 3.27", "mean_bader_charge_e": -0.54, "work_function_eV": 5.95, "largest_move_of_a_slab_atom_Å": 1.06, "the_last_copy_is_bonded": "Cl to 1 Rh and 1 Si", "the_last_copy's_wavenumbers_cm-1": "173 260 303", "structure_Å": "Cl 10.10 0.24 1.54; Cl 4.89 4.82 2.46; Cl -3.27 6.07 2.76; Cl 6.88 7.42 2.70; Cl 3.38 8.15 1.37; Cl 1.81 11.01 2.35; Cl 2.75 2.19 2.33; Cl -2.95 8.58 1.30; Cl -4.33 11.10 2.32; Cl 0.29 7.99 2.46; Cl -0.82 4.76 1.65; Cl -1.27 11.25 1.33; Cl 7.61 4.80 1.22; Cl 9.54 2.84 2.79; Cl -0.48 1.82 1.41; Cl 2.06 5.21 1.36; Cl 6.36 1.86 1.36; Cl 6.15 9.93 1.33"}}], "denser_layers": "The search stopped once further copies bound over 3.5 eV more weakly than a lone one on PET-MAD. ", "lower_structures": ["In rev-vdW-DF2, with 17 in the cell, a start in which one of the slab's atoms left its site ended 0.14 eV a cell lower, so that layer is at best metastable.", "In rev-vdW-DF2, with 18 in the cell, a start in which one of the slab's atoms left its site ended 0.84 eV a cell lower, so that layer is at best metastable."], "whether_the_methods_agree_on_further_copies": {"margin_eV": 0.05, "on_each_member's_sign": {"agree": 8, "disagree": 0}, "on_each_pair's_order": {"agree": 26, "disagree": 0, "too_close_to_tell": 2}}, "doubts": ["Some of these results are doubtful; see the notes after them."], "notes_on_the_results": {"doubts": ["With 17, 18 in the cell, atoms of the slab move by up to 1.8 Å, which the listed structures don't show. So those energies include a lifting of atoms or a rebuilding of the face, which wasn't searched for itself. They can lie several eV a cell above the lowest, so no further copy's energy is listed between such a row and the next."]}, "run_times": ["a search for a fragment's layers with the learned potential PET-MAD (116 atoms): 2,883 s on 16 vCPUs (AMD EPYC).", "anneals by molecular dynamics, and relaxations with a learned potential, and not DFT, 10 runs (97 to 114 atoms): 26 to 101 s each on one shared H100.", "relaxations with a learned potential, and not DFT, 10 runs (97 to 114 atoms): 1 to 2 s each on one shared H100.", "rev-vdW-DF2 relaxation of a slab in our DFT code, 34 runs (96 to 114 atoms): 34 to 254 s each on 16 vCPUs (AMD EPYC, Intel Xeon).", "rev-vdW-DF2 single point on a slab in our DFT code, with a search for lower electronic states, 12 runs (96 to 114 atoms): 20 to 438 s each on 16 vCPUs (AMD EPYC).", "r²SCAN+rVV10 single point on a slab in our DFT code, with a search for lower electronic states, 11 runs (96 to 114 atoms): 98 to 189 s each on 16 vCPUs (AMD EPYC).", "optB88-vdW single point on a slab in our DFT code, with a search for lower electronic states, 11 runs (96 to 114 atoms): 30 to 56 s each on 16 vCPUs (AMD EPYC).", "RPBE single point on a slab in our DFT code, with a search for lower electronic states, 11 runs (96 to 114 atoms): 19 to 45 s each on 16 vCPUs (AMD EPYC).", "rev-vdW-DF2 force constants of an adsorbate by finite differences in our DFT code, 10 runs (97 to 114 atoms): 127 to 206 s each on 16 vCPUs (AMD EPYC)."]}